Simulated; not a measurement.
{"material": "P6/mmm YSi₂(10-10) on Fm-3m NbN(100)", "family": "joints between two conductors", "design": {"substrate": "NbN", "film": "YSi2 P6/mmm", "fit": 1}, "method": "One abrupt interface between two stoichiometric slabs in vacuum, at 0 K, with the film strained to the substrate. Indices are on the axes of each space group's standard setting. Each crystal was relaxed beforehand in r²SCAN+rVV10 in VASP. The learned potential PET-MAD ranked its faces and endings, and with D3 chose the arrangement, and but for magnetic metals and some other magnets set the film's thinning and inner displacements and each slab's far face, which DFT holds as they are. r²SCAN+rVV10 in our DFT code (PAW, 480 eV, dipole correction) relaxed up to 6 Å on each side of the interface, and the same atoms of each slab alone, for up to three pairs of endings. The values are those of the pair with the highest work of separation less the cost of its two cuts, which is the potential's less what the bare slabs gain in DFT.", "check_against_measurements": {"summary": "The works were compared with published values for 30 pairs. The 6 pairs of solid elements, whose values rest on estimated surface energies, were 0.27 J/m² off (root mean square), but the 24 of a metal on a carbide, nitride or boride, mostly measured as liquid drops and then raised by 28% (the median by which the solid metals' calculated surface energies exceed their liquids' measured surface tensions), were 1.3 J/m² too high on average, and their differences hardly beat predicting none (1.15 against 1.26 J/m²). The work functions of 41 faces, nearly all of elements, were 0.31 eV off, and 0.11 eV too low on average. Works between other compounds, and the distance, are unchecked. About a fifth of the library was added after this comparison: most of its magnets, ordered alloys and semimetals, every crystal of over 24 atoms, and those with Pr, Nd or a noble gas.", "properties": {"work of separation": {"bar": "missed, with an error in a change of 1.18 J/m², against a bar of 0.45 and 1.44 for predicting no change", "least_change_taken_as_resolved": "1.45 J/m²"}, "contact potential": {"bar": "missed, with an error in a change of 0.41 eV, against a bar of 0.30 and 0.82 for predicting no change", "least_change_taken_as_resolved": "0.45 eV"}}}, "warnings": ["Nothing tests how far the two crystals would react in time, or whether this interface could be grown. Other faces, endings or oxygen contents can give very different values."], "caution": "Some of these results are doubtful; see the notes after them.", "substrate": {"formula": "NbN", "space_group": "Fm-3m", "lattice_lengths_A": [4.404, 4.404, 4.404], "face": "(100)", "cells_in_the_ending": 1, "outer_planes_before_relaxing": "NbN, NbN at 2.2 Å", "on_the_relaxed_bare_face": "each element's outermost atom lies at a depth of 0.0 Å for N and 0.3 Å for Nb", "bare_work_function_eV": 3.17}, "film": {"formula": "YSi2", "space_group": "P6/mmm", "lattice_lengths_A": [4.067, 4.067, 3.975], "face": "(10-10)", "cells_in_the_ending": 1, "outer_planes_before_relaxing": "Si, Y at 1.2 Å, Si at 2.3 Å", "on_the_relaxed_bare_face": "each element's outermost atom lies at a depth of 0.0 Å for Si and 1.1 Å for Y", "note": "The lattice lengths are the unstrained crystal's, and the bare levels the strained film's.", "bare_work_function_eV": 4.52}, "fit": "5 cells of YSi₂(10-10) on 8 of NbN(100), with [2-423] along [001], in 77.6 Å² and 156 atoms; the film is strained by −0.9% and −3.1% in the plane and +3.1% along its normal", "values": {"work_of_separation_J_per_m2": 1.52, "shortest_distance_across_A": 1.89, "contact_potential_eV": 1.35}, "standard_errors": {}, "definitions": {"work_of_separation_J_per_m2": "The energy to part the interface into two relaxed slabs, with the film still strained.", "shortest_distance_across_A": "The shortest distance between an atom of the substrate and one of the film.", "contact_potential_eV": "The film's work function less the substrate's, on the bare faces that join."}, "search": ["the learned potential PET-MAD, with D3's dispersion, relaxed 32 placings, and has a work of separation of 1.46 J/m² for this one", "NbN ends, before relaxing and in one cell of its face, in NbN, NbN at 2.2 Å", "YSi₂ ends, before relaxing and in one cell of its face, in Si, Y at 1.2 Å, Si at 2.3 Å"], "other_endings": [], "bonding": "shortest distance across 1.89 Å (Si–N, the film's atom first); contacts within 1.17 times their covalent radii and 0.7 Å of both atoms' shortest: Si–N 1.3 per nm² at 1.89 Å, Y–N 2.6 per nm² at 2.43–2.49 Å, Si–Nb 11.6 per nm² at 2.59–3.03 Å, Y–Nb 1.3 per nm² at 3.35 Å", "structure": {"cell_A": [[6.229, 6.229, 0.0], [-6.229, 6.229, 0.0], [0.0, 0.0, 40.32]], "symbols": "Nb N Nb N Nb N Nb N Nb N Nb N Nb N Nb N Nb N Nb N Nb N Nb N Nb N Nb N Nb N Nb N Nb N Nb N Nb N Nb N Nb N Nb N Nb N Nb N Nb N Nb N Nb N Nb N Nb N Nb N Nb N Nb N Nb N Nb N Nb N Nb N Nb N Nb N Nb N Nb N Nb N Nb N Nb N Nb N Nb N Nb N Nb N Nb N Si Y Si Si Y Si Si Y Si Si Y Si Si Y Si Si Y Si Si Y Si Si Y Si Si Y Si Si Y Si Si Y Si Si Y Si Si Y Si Si Y Si Si Y Si Si Y Si Si Y Si Si Y Si Si Y Si Si Y Si", "substrate_atoms": 96, "positions_from_the_learned_potential_A": [[-1.55, 4.67, 7.29], [-3.11, 3.12, 7.01], [-3.11, 3.12, 9.21], [-1.56, 4.67, 9.4], [-1.56, 4.67, 11.56], [-3.11, 3.11, 11.56], [2.93, 9.36, 13.78], [-1.54, 4.5, 13.88], [-1.55, 4.67, 16.17], [-3.06, 3.09, 16.01], [2.83, 9.1, 18.23], [-1.8, 4.54, 18.37], [-1.55, 7.79, 7.29], [-3.11, 6.23, 7.01], [-3.11, 6.23, 9.21], [-1.56, 7.79, 9.4], [-1.56, 7.79, 11.56], [-3.11, 6.23, 11.56], [-3.06, 6.06, 13.68], [-1.7, 7.79, 13.89], [-1.66, 7.69, 16.19], [-3.22, 6.13, 15.91], [-3.14, 6.18, 18.14], [-1.59, 7.73, 18.49], [-4.67, 7.79, 7.29], [-6.22, 6.23, 7.01], [0.0, 0.0, 9.21], [1.56, 1.56, 9.4], [-4.67, 7.79, 11.56], [-6.23, 6.23, 11.56], [6.03, 6.23, 13.77], [-4.66, 7.57, 13.73], [1.57, 1.63, 15.92], [-6.16, 6.23, 16.03], [-6.15, 6.24, 18.34], [1.5, 1.6, 18.1], [1.56, 4.67, 7.29], [0.01, 3.12, 7.01], [0.0, 3.12, 9.21], [1.56, 4.67, 9.4], [1.56, 4.67, 11.56], [0.0, 3.11, 11.56], [0.07, 2.99, 13.8], [1.43, 4.74, 13.66], [1.49, 4.52, 15.82], [-0.12, 3.01, 16.04], [-0.14, 3.22, 18.28], [1.52, 4.57, 17.92], [1.56, 7.79, 7.29], [0.01, 6.23, 7.01], [0.0, 6.23, 9.21], [1.56, 7.79, 9.4], [1.56, 7.79, 11.56], [0.0, 6.23, 11.56], [-0.2, 6.22, 13.66], [1.58, 7.57, 13.74], [1.55, 7.82, 15.95], [0.0, 6.21, 15.89], [-0.12, 6.13, 18.12], [1.47, 7.54, 18.08], [-4.67, 4.67, 7.29], [0.01, 9.34, 7.01], [0.0, 9.34, 9.21], [-4.67, 4.67, 9.4], [1.56, 10.9, 11.56], [0.0, 9.34, 11.56], [0.07, 9.18, 13.75], [1.39, 10.96, 13.67], [1.49, 10.73, 15.82], [-0.14, 9.26, 15.93], [-0.04, 9.26, 18.1], [1.48, 10.84, 17.91], [-1.55, 10.9, 7.29], [-3.11, 9.34, 7.01], [3.12, 3.12, 9.21], [4.67, 4.67, 9.4], [-1.56, 10.9, 11.56], [-3.11, 9.34, 11.56], [2.93, 3.09, 13.77], [-1.54, 10.68, 13.69], [4.69, 4.76, 15.87], [-3.05, 9.37, 15.96], [-3.16, 9.23, 18.13], [-1.48, 10.87, 18.02], [-1.55, 1.56, 7.29], [3.12, 6.23, 7.01], [3.12, 6.23, 9.21], [-1.56, 1.56, 9.4], [-1.56, 1.56, 11.56], [3.11, 6.23, 11.56], [3.2, 6.09, 13.79], [4.53, 7.87, 13.67], [4.6, 7.63, 15.82], [3.0, 6.14, 16.04], [3.13, 5.98, 18.43], [4.58, 7.67, 17.98], [0.18, 7.25, 33.31], [2.67, 8.5, 32.2], [1.42, 10.99, 31.02], [0.81, 9.12, 29.76], [-2.93, 4.14, 28.54], [0.8, 9.13, 27.43], [0.18, 7.26, 26.17], [2.68, 8.52, 25.05], [1.4, 11.02, 23.87], [0.75, 9.19, 22.63], [-2.15, 4.22, 20.78], [1.19, 9.64, 20.4], [-1.07, 3.51, 33.31], [1.43, 4.76, 32.2], [0.18, 7.26, 31.02], [-0.44, 5.39, 29.76], [2.05, 6.63, 28.54], [-0.44, 5.39, 27.43], [-1.06, 3.52, 26.17], [1.43, 4.78, 25.07], [0.16, 7.28, 23.78], [-0.16, 5.42, 22.43], [2.24, 7.0, 21.49], [0.7, 4.97, 20.28], [3.92, 6.0, 33.31], [0.18, 1.03, 32.2], [-1.07, 3.52, 31.02], [4.54, 7.88, 29.76], [0.8, 2.9, 28.54], [4.54, 7.88, 27.43], [3.92, 6.01, 26.17], [0.16, 1.05, 25.04], [-0.97, 3.63, 23.76], [-1.59, 1.73, 22.56], [0.95, 2.38, 21.41], [4.65, 7.71, 19.87], [-3.56, 8.5, 33.31], [-1.06, 9.75, 32.2], [3.92, 6.01, 31.02], [3.3, 4.14, 29.76], [-0.44, 11.62, 28.54], [3.3, 4.14, 27.43], [-3.56, 8.5, 26.17], [-1.12, 9.75, 25.04], [3.85, 6.08, 23.83], [3.26, 4.06, 22.75], [-0.66, 11.59, 21.61], [3.05, 4.21, 20.46], [1.42, 10.99, 33.31], [-2.31, 6.01, 32.2], [-3.56, 8.5, 31.02], [-4.18, 6.63, 29.76], [-1.69, 7.88, 28.54], [-4.18, 6.63, 27.43], [1.43, 11.0, 26.17], [-2.29, 5.98, 25.13], [-3.55, 8.31, 23.79], [-3.72, 6.34, 22.52], [-1.54, 7.93, 20.92], [-4.41, 5.91, 20.37]], "relaxed_positions_A": [[-1.55, 4.67, 7.29], [-3.11, 3.12, 7.01], [-3.11, 3.12, 9.21], [-1.56, 4.67, 9.4], [-1.56, 4.67, 11.56], [-3.11, 3.11, 11.56], [2.95, 9.36, 13.75], [-1.56, 4.51, 13.87], [-1.52, 4.67, 16.18], [-3.03, 3.1, 15.99], [2.83, 9.2, 18.14], [-1.76, 4.57, 18.41], [-1.55, 7.79, 7.29], [-3.11, 6.23, 7.01], [-3.11, 6.23, 9.21], [-1.56, 7.79, 9.4], [-1.56, 7.79, 11.56], [-3.11, 6.23, 11.56], [-2.91, 6.21, 13.68], [-1.56, 7.9, 13.85], [-1.57, 7.73, 16.16], [-3.15, 6.18, 15.9], [-3.05, 6.22, 18.09], [-1.51, 7.77, 18.5], [-4.67, 7.79, 7.29], [-6.22, 6.23, 7.01], [0.0, 0.0, 9.21], [1.56, 1.56, 9.4], [-4.67, 7.79, 11.56], [-6.23, 6.23, 11.56], [6.08, 6.24, 13.8], [-4.66, 7.62, 13.71], [1.55, 1.64, 15.9], [-6.15, 6.21, 16.02], [-6.13, 6.27, 18.31], [1.54, 1.61, 18.09], [1.56, 4.67, 7.29], [0.01, 3.12, 7.01], [0.0, 3.12, 9.21], [1.56, 4.67, 9.4], [1.56, 4.67, 11.56], [0.0, 3.11, 11.56], [0.14, 3.11, 13.78], [1.56, 4.81, 13.67], [1.56, 4.57, 15.83], [-0.06, 3.07, 16.03], [-0.05, 3.31, 18.24], [1.64, 4.63, 17.92], [1.56, 7.79, 7.29], [0.01, 6.23, 7.01], [0.0, 6.23, 9.21], [1.56, 7.79, 9.4], [1.56, 7.79, 11.56], [0.0, 6.23, 11.56], [-0.21, 6.21, 13.67], [1.56, 7.62, 13.74], [1.56, 7.82, 15.97], [0.05, 6.21, 15.87], [-0.08, 6.17, 18.08], [1.58, 7.53, 18.07], [-4.67, 4.67, 7.29], [0.01, 9.34, 7.01], [0.0, 9.34, 9.21], [-4.67, 4.67, 9.4], [1.56, 10.9, 11.56], [0.0, 9.34, 11.56], [0.17, 9.32, 13.73], [1.54, 11.07, 13.65], [1.54, 10.78, 15.79], [-0.09, 9.3, 15.91], [0.04, 9.33, 18.07], [1.54, 10.92, 17.89], [-1.55, 10.9, 7.29], [-3.11, 9.34, 7.01], [3.12, 3.12, 9.21], [4.67, 4.67, 9.4], [-1.56, 10.9, 11.56], [-3.11, 9.34, 11.56], [2.97, 3.09, 13.76], [-1.55, 10.75, 13.67], [4.7, 4.76, 15.82], [-3.03, 9.34, 15.95], [-3.1, 9.24, 18.1], [-1.47, 10.91, 17.97], [-1.55, 1.56, 7.29], [3.12, 6.23, 7.01], [3.12, 6.23, 9.21], [-1.56, 1.56, 9.4], [-1.56, 1.56, 11.56], [3.11, 6.23, 11.56], [3.25, 6.22, 13.79], [4.65, 7.94, 13.68], [4.67, 7.66, 15.81], [3.07, 6.2, 16.03], [3.18, 6.01, 18.53], [4.61, 7.7, 18.01], [0.3, 7.4, 33.35], [2.79, 8.65, 32.24], [1.54, 11.14, 31.06], [0.92, 9.27, 29.8], [-2.82, 4.29, 28.58], [0.92, 9.27, 27.47], [0.3, 7.41, 26.22], [2.8, 8.65, 25.07], [1.53, 11.16, 23.92], [0.93, 9.26, 22.73], [-2.1, 4.25, 20.8], [1.24, 9.57, 20.43], [-0.95, 3.66, 33.35], [1.54, 4.91, 32.24], [0.3, 7.4, 31.06], [-0.32, 5.53, 29.8], [2.17, 6.78, 28.58], [-0.33, 5.54, 27.47], [-0.95, 3.67, 26.22], [1.53, 4.92, 25.11], [0.2, 7.35, 23.79], [-0.1, 5.53, 22.35], [2.35, 6.98, 21.63], [0.86, 5.03, 20.21], [4.03, 6.15, 33.35], [0.3, 1.17, 32.24], [-0.95, 3.67, 31.06], [4.66, 8.03, 29.8], [0.92, 3.05, 28.58], [4.66, 8.03, 27.47], [4.04, 6.16, 26.22], [0.27, 1.18, 25.13], [-0.86, 3.78, 23.78], [-1.48, 1.84, 22.67], [1.02, 2.58, 21.56], [4.74, 7.77, 19.89], [-3.44, 8.64, 33.35], [-0.95, 9.89, 32.24], [4.03, 6.16, 31.06], [3.41, 4.29, 29.8], [-0.33, 11.77, 28.58], [3.41, 4.29, 27.47], [-3.44, 8.65, 26.22], [-1.01, 9.85, 25.13], [3.98, 6.18, 23.89], [3.37, 4.13, 22.82], [-0.52, 11.68, 21.73], [3.24, 4.23, 20.49], [1.54, 11.14, 33.35], [-2.19, 6.16, 32.24], [-3.44, 8.65, 31.06], [-4.06, 6.78, 29.8], [-1.57, 8.03, 28.58], [-4.06, 6.78, 27.47], [1.54, 11.14, 26.22], [-2.17, 6.12, 25.16], [-3.44, 8.35, 23.82], [-3.62, 6.44, 22.43], [-1.38, 7.99, 20.97], [-4.39, 5.84, 20.32]], "largest_force_eV_per_A": 0.079}, "notes_on_the_results": {"warnings": ["The joined cell has rearranged, moving an atom of Si in YSi₂ by 1.3 Å, and another search could end elsewhere."]}, "run_times": ["structure search with the learned potential PET-MAD and D3 (156 atoms): 354 s on 16 vCPUs (AMD EPYC).", "r²SCAN+rVV10 relaxation of a slab in our DFT code, 4 runs (60 to 156 atoms): 30 to 676 s each on 16 vCPUs (AMD EPYC).", "r²SCAN+rVV10 single point of a slab in our DFT code, 3 runs (60 to 156 atoms): 39 to 225 s each on 16 vCPUs (AMD EPYC)."]}